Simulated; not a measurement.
{"formula": "SnHPO4", "space_group": "P2_1/c", "property": "point defect", "of": {"defect": "S on O's site", "site": ["O", "4e", 0.4878, 0.0805, 0.7699]}, "method": {"name": "HSE06 supercell at one k-point, with the atoms held where r²SCAN+rVV10 left them after a search in PBEsol, and corrected for its size", "program": "VASP 6.6.1, with our DFT code for the band gap and the permittivities, and pydefect 0.10.1 for the correction", "known_error": "This sort of defect wasn't checked systematically, but donors' levels deeper than 0.1 eV were 0.3 eV from measured ones on average, and anion vacancies' 0.5 eV; it binds localised holes less deeply than our study in r²SCAN, by up to 2 eV in the widest gaps."}, "notes": ["Charges from +2 to −2 were calculated, in a supercell of 112 atoms whose images lie 10.1 Å apart. There, at one mean-value k-point, away from Γ, VASP relaxed 17 defect structures with PBEsol, and then, with r²SCAN+rVV10, the best at each charge that the defect held. A relaxation stops, often at its first step in the second functional, once it is predicted to gain under 4 meV more in the first or 8 meV in the second, and that gain is counted. One that runs out of steps may have up to 50 meV left. The size correction (after Kumagai and Oba) uses a static permittivity of 10 to 44 by axis. Of three sites it is on the one that is lowest at a charge of 0, by 0.14 and 0.47 eV in PBEsol. Its other charges were started only there, and on another site its levels may differ. Of the four sites that O has, only three were calculated.", "An electron that might trap itself beside it wasn't sought. Only the nearest neighbours are listed, so longer bonds may be left out.", "The remaining notes are on the crystal's structure and ground state.", "The gap in r²SCAN+rVV10 is typically 20 to 30% too narrow, by our tests."], "caution": "Some of these results are doubtful; see the notes after them.", "values": {"host_band_gap_eV": 4.45, "stable_charges": [2, 0], "transition_levels": [{"charges": "+2/0", "above_valence_band_eV": 1.19, "below_conduction_band_eV": 3.26}]}, "structure": {"cell": {"a": 4.595, "b": 13.431, "c": 5.753, "beta": 98.37}, "sites": [["Sn", "4e", 0.0609, 0.1552, 0.119], ["H", "4e", 0.4118, 0.0131, 0.7093], ["P", "4e", 0.4184, 0.6506, 0.9251], ["O", "4e", 0.186, 0.7183, 0.7864], ["O", "4e", 0.3127, 0.2135, 0.4658], ["O", "4e", 0.3039, 0.59, 0.1151], ["O", "4e", 0.4878, 0.0805, 0.7699]], "relaxed_in": "r²SCAN+rVV10", "starting_structure": "a measured one from the Crystallography Open Database"}, "ground_state": {"method": "r²SCAN+rVV10", "program": "our DFT code", "energy_above_hull_meV_per_atom": 0, "magnetic_order": "none"}, "notes_on_the_results": {"notes": ["VASP then ran HSE06 on four of the defect's structures and on the perfect cell, with the atoms held. Those are the states that were stable in r²SCAN or might become so, and the hybrid hasn't tested any other charge. The valence-band top is the perfect cell's highest level, moved by r²SCAN's step from its k-point to the true top, and the gap of 4.5 eV is HSE06's by our DFT code. These values leave out spin–orbit coupling, which narrows the ground state's gap by 0.03 eV.", "As the Fermi level rises through the gap, the defect's charge goes from +2 to 0. (+2/0) lies 1.19 eV above the valence-band top and 3.26 eV below the conduction-band bottom. It takes more than one electron at once (negative U), and there the charge +1 lies 0.28 eV higher. No negative state was found to be stable in the gap.", "Counting from the valence-band top, the study from r²SCAN+rVV10's energies, in the same gap, has (+2/+1) unsettled at 0.90 eV; (+1/0) at 1.40 eV. That study's energy at a charge of +1 isn't plain r²SCAN's, whose self-interaction tends to spread a carrier. The trapped hole's energy is taken from its orbital, as calculated in the same structure without that carrier.", "At a charge of 0, it has 1 H at 1.74 Å and 1 P at 2.01 Å, where O had 1 H at 1.01 Å and 1 P at 1.57 Å, and lies 0.4 Å off the site. At a charge of +2, it has 1 H at 2.02 Å and 1 P at 2.14 Å, where O had 1 H at 1.01 Å and 1 P at 1.57 Å, and lies 0.9 Å off the site, and 2 O atoms have moved 0.7 to 0.9 Å off their sites.", "With self-interaction taken out, the study in r²SCAN traps a hole 1.40 eV from the valence-band top, at a charge of +1. Methods can differ by half an eV or more on such a carrier, even on one structure.", "HSE06 often makes so wide a gap too narrow, by a few tenths of an eV or, in the widest, by over 2 eV, so levels may lie further from one edge or both than is given, and one just inside the true gap may be missed."]}, "run_times": {"this_property": ["Our DFT code, r²SCAN single point (28 atoms, 30 k-points): 19 s on 4 vCPUs (AMD EPYC).", "Our DFT code, r²SCAN single point (28 atoms, 112 k-points): 16 s on 16 vCPUs (AMD EPYC).", "Our DFT code, r²SCAN single point with band energies, 2 runs (28 atoms, 30 k-points): 16 s (bands at 72 k-points) and 17 s (bands at 17 k-points) on 16 vCPUs.", "Our DFT code, HSE06 single point (28 atoms, 16 k-points): 72 s on 16 vCPUs (AMD EPYC).", "Our DFT code, r²SCAN single point with band energies (28 atoms, 72 k-points, bands at 4 k-points): 16 s on 16 vCPUs (AMD EPYC).", "Our DFT code, r²SCAN DFPT Γ-point phonons, permittivity and Born charges with their ground state (28 atoms, 30 k-points, further k-points of its own for the field's response): 73 s on 16 vCPUs (AMD EPYC).", "pydefect, finite-size charge corrections, 30 runs: 2 to 19 s each on 4 vCPUs (AMD EPYC), summing to 3.4 min.", "Its runs, timed or not, include those on the perfect crystal, and the semilocal search for the defect's structures."]}}